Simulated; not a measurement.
{"formula": "C22H24Cd2N6O14", "space_group": "P-1", "property": "electric field gradients and quadrupole couplings", "method": {"name": "r²SCAN+rVV10", "program": "dft", "known_error": "In our tests on 74 crystals, 83 quadrupole couplings of various elements lay typically 10% from the measured ones, and within 25% four times in five, though small ones can be far off."}, "notes": ["The gradients are for atoms at rest. Vzz is the tensor's principal value of largest size. A coupling is the size of eQVzz/h, for the isotope's tabulated quadrupole moment Q (Stone, IAEA, INDC(NDS)-0833, 2021). A site's number counts its element's sites in the structure's order.", "Our tests had no ²H, and no ¹⁴N in a molecule. Where water or a CH₃, NH₃ or NH₄ group turns, a measured coupling is an average, and can be far smaller.", "The remaining notes are on the crystal's structure and ground state.", "The gap in r²SCAN+rVV10 is typically 20 to 30% too narrow, by our tests."], "caution": "Some of these results are doubtful; see the notes after them.", "structure": {"cell": {"a": 7.378, "b": 9.313, "c": 10.258, "alpha": 86.93, "beta": 71.66, "gamma": 72.75}, "sites": [["N", "2i", 0.1189, 0.3509, 0.362], ["N", "2i", 0.2346, 0.2152, 0.3859], ["N", "2i", 0.3457, 0.2716, 0.166], ["H", "2i", 0.0654, 0.038, 0.5813], ["H", "2i", 0.0608, 0.7815, 0.9431], ["H", "2i", 0.0642, 0.2328, 0.7223], ["H", "2i", 0.0963, 0.6265, 0.448], ["H", "2i", 0.1206, 0.4858, 0.1868], ["H", "2i", 0.1579, 0.4917, 0.5697], ["H", "2i", 0.2431, 0.2183, 0.5899], ["H", "2i", 0.3007, 0.1109, 0.9372], ["H", "2i", 0.3034, 0.2068, 0.8015], ["H", "2i", 0.4205, 0.7386, 0.3643], ["H", "2i", 0.4801, 0.5986, 0.5518], ["H", "2i", 0.482, 0.0628, 0.2457], ["Cd", "2i", 0.4537, 0.707, 0.0514], ["C", "2i", 0.0401, 0.5543, 0.5279], ["C", "2i", 0.0473, 0.924, 0.7713], ["C", "2i", 0.1257, 0.9374, 0.6303], ["C", "2i", 0.1216, 0.7928, 0.8337], ["C", "2i", 0.1199, 0.9488, 0.1468], ["C", "2i", 0.1869, 0.3836, 0.2309], ["C", "2i", 0.2775, 0.8185, 0.5496], ["C", "2i", 0.2791, 0.6767, 0.7538], ["C", "2i", 0.3561, 0.6891, 0.6123], ["C", "2i", 0.3686, 0.1705, 0.2646], ["C", "2i", 0.3746, 0.5417, 0.8194], ["O", "2i", 0.1398, 0.8172, 0.1938], ["O", "2i", 0.1858, 0.2648, 0.682], ["O", "2i", 0.2406, 0.9705, 0.0358], ["O", "2i", 0.3267, 0.5431, 0.9505], ["O", "2i", 0.3426, 0.8355, 0.4131], ["O", "2i", 0.3696, 0.1735, 0.8722], ["O", "2i", 0.4952, 0.5684, 0.2541]], "relaxed_in": "r²SCAN+rVV10", "starting_structure": "a measured one from the Crystallography Open Database"}, "values": {"sites": {"N1": {"Vzz_1e21_V_per_m2": -5.96, "asymmetry": 0.63, "Vzz_axis": "at 87° to its shortest bond (to C)", "isotope": "14N", "quadrupole_coupling_size_MHz": 2.95, "highest_NQR_line_MHz": 2.67}, "N2": {"Vzz_1e21_V_per_m2": -8.61, "asymmetry": 0.89, "Vzz_axis": "at 32° to its shortest bond (to C)", "isotope": "14N", "quadrupole_coupling_size_MHz": 4.25, "highest_NQR_line_MHz": 4.14}, "N3": {"Vzz_1e21_V_per_m2": -5.61, "asymmetry": 0.38, "Vzz_axis": "at 52° to its shortest bond (to C)", "isotope": "14N", "quadrupole_coupling_size_MHz": 2.77, "highest_NQR_line_MHz": 2.35}, "H1": {"Vzz_1e21_V_per_m2": 2.85, "asymmetry": 0.04, "isotope": "2H", "quadrupole_coupling_size_MHz": 0.197, "highest_NQR_line_MHz": 0.15}, "H2": {"Vzz_1e21_V_per_m2": 2.89, "asymmetry": 0.05, "isotope": "2H", "quadrupole_coupling_size_MHz": 0.2, "highest_NQR_line_MHz": 0.152}, "H3": {"Vzz_1e21_V_per_m2": 3.07, "asymmetry": 0.13, "isotope": "2H", "quadrupole_coupling_size_MHz": 0.212, "highest_NQR_line_MHz": 0.166}, "H4": {"Vzz_1e21_V_per_m2": 2.67, "asymmetry": 0.07, "isotope": "2H", "quadrupole_coupling_size_MHz": 0.184, "highest_NQR_line_MHz": 0.141}, "H5": {"Vzz_1e21_V_per_m2": 2.83, "asymmetry": 0.07, "isotope": "2H", "quadrupole_coupling_size_MHz": 0.195, "highest_NQR_line_MHz": 0.15}, "H6": {"Vzz_1e21_V_per_m2": 2.66, "asymmetry": 0.09, "isotope": "2H", "quadrupole_coupling_size_MHz": 0.184, "highest_NQR_line_MHz": 0.142}, "H7": {"Vzz_1e21_V_per_m2": 3.94, "asymmetry": 0.1, "isotope": "2H", "quadrupole_coupling_size_MHz": 0.272, "highest_NQR_line_MHz": 0.211}, "H8": {"Vzz_1e21_V_per_m2": 3.31, "asymmetry": 0.13, "isotope": "2H", "quadrupole_coupling_size_MHz": 0.229, "highest_NQR_line_MHz": 0.179}, "H9": {"Vzz_1e21_V_per_m2": 3.14, "asymmetry": 0.15, "isotope": "2H", "quadrupole_coupling_size_MHz": 0.217, "highest_NQR_line_MHz": 0.171}, "H10": {"Vzz_1e21_V_per_m2": 3.55, "asymmetry": 0.14, "isotope": "2H", "quadrupole_coupling_size_MHz": 0.245, "highest_NQR_line_MHz": 0.193}, "H11": {"Vzz_1e21_V_per_m2": 2.9, "asymmetry": 0.05, "isotope": "2H", "quadrupole_coupling_size_MHz": 0.201, "highest_NQR_line_MHz": 0.153}, "H12": {"Vzz_1e21_V_per_m2": 2.8, "asymmetry": 0.08, "isotope": "2H", "quadrupole_coupling_size_MHz": 0.193, "highest_NQR_line_MHz": 0.149}, "Cd": {"Vzz_1e21_V_per_m2": -6.23, "asymmetry": 0.12}, "C1": {"Vzz_1e21_V_per_m2": 3.57, "asymmetry": 0.48}, "C2": {"Vzz_1e21_V_per_m2": 2.35, "asymmetry": 0.53}, "C3": {"Vzz_1e21_V_per_m2": 2.78, "asymmetry": 0.09}, "C4": {"Vzz_1e21_V_per_m2": 2.92, "asymmetry": 0.06}, "C5": {"Vzz_1e21_V_per_m2": 3.78, "asymmetry": 0.38}, "C6": {"Vzz_1e21_V_per_m2": -2.27, "asymmetry": 0.37}, "C7": {"Vzz_1e21_V_per_m2": -3.41, "asymmetry": 0.15}, "C8": {"Vzz_1e21_V_per_m2": 2.21, "asymmetry": 0.55}, "C9": {"Vzz_1e21_V_per_m2": 2.23, "asymmetry": 0.13}, "C10": {"Vzz_1e21_V_per_m2": -2.58, "asymmetry": 0.51}, "C11": {"Vzz_1e21_V_per_m2": 3.84, "asymmetry": 0.39}, "O1": {"Vzz_1e21_V_per_m2": 9.9, "asymmetry": 0.97, "isotope": "17O", "quadrupole_coupling_size_MHz": 6.13, "highest_NQR_line_MHz": 1.63}, "O2": {"Vzz_1e21_V_per_m2": -13.2, "asymmetry": 0.86, "isotope": "17O", "quadrupole_coupling_size_MHz": 8.18, "highest_NQR_line_MHz": 2.21}, "O3": {"Vzz_1e21_V_per_m2": -11.4, "asymmetry": 0.65, "isotope": "17O", "quadrupole_coupling_size_MHz": 7.04, "highest_NQR_line_MHz": 1.97}, "O4": {"Vzz_1e21_V_per_m2": -11.7, "asymmetry": 0.72, "isotope": "17O", "quadrupole_coupling_size_MHz": 7.23, "highest_NQR_line_MHz": 2.0}, "O5": {"Vzz_1e21_V_per_m2": 15.3, "asymmetry": 0.71, "isotope": "17O", "quadrupole_coupling_size_MHz": 9.48, "highest_NQR_line_MHz": 2.63}, "O6": {"Vzz_1e21_V_per_m2": -13.5, "asymmetry": 0.68, "isotope": "17O", "quadrupole_coupling_size_MHz": 8.33, "highest_NQR_line_MHz": 2.32}, "O7": {"Vzz_1e21_V_per_m2": -11.7, "asymmetry": 0.63, "isotope": "17O", "quadrupole_coupling_size_MHz": 7.27, "highest_NQR_line_MHz": 2.04}}}, "ground_state": {"method": "r²SCAN+rVV10", "program": "dft", "energy_above_hull_meV_per_atom": 176, "magnetic_order": "none"}, "notes_on_the_results": {"notes": ["By Löwdin's projections, N1's p orbital along the axis of Vzz holds 1.45 electrons, and the two across it 1.14 each on average; N2's p orbital along the axis of Vzz holds 1.53 electrons, and the two across it 1.12 each on average; N3's p orbital along the axis of Vzz holds 1.56 electrons, and the two across it 1.22 each on average. These counts move charge from anions to cations, so they compare only between sites with like neighbours, and to about 0.03 electron. In our tests such counts followed large changes of a gradient, but not always those of about 10%.", "Where the asymmetry is near 1, Vzz's sign and axis say little.", "The remaining notes are on the crystal's structure and ground state.", "Its volume ends 6% smaller than in the measured structure from which it began. The calculation leaves out thermal and zero-point expansion."]}, "run_times": {"this_property": ["r²SCAN+rVV10 single point with electric field gradients (68 atoms, 75 k-points): 38 s on 16 vCPUs (AMD EPYC).", "r²SCAN+rVV10 single point (68 atoms, 75 k-points): 55 s on 16 vCPUs (AMD EPYC).", "Together these used 25 vCPU-minutes."]}}